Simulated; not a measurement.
{"formula": "CaSc3Zr2N6", "space_group": "C2/m", "property": "optical response and colour of a metal", "method": {"name": "r²SCAN", "program": "dft", "known_error": "In our tests on 21 metals, its reflectance near 633 nm missed the measured one by 4 percentage points in the median, but by 19 to 28 in copper, TiN and AuAl₂, and in an earlier test by 38 in VN."}, "notes": ["The spectrum is that of independent particles, without local fields or spin–orbit coupling. The free electrons' damping isn't calculated, but taken as 0.1 eV. The transitions between bands are smeared by 0.1 eV, and their lifetimes, which would smooth peaks and dips, are left out.", "A reflectance is a flat surface's at normal incidence, and the colour is that of its mirror reflection in daylight. They and ε are means over polarisations. The film is free-standing and has that mean ε, and the sunlight is AM1.5G. The sphere is far smaller than the wavelength, and a value for a range is a mean over photon energy.", "The lowest plasmon is taken as the first energy at which ε₁ rises through zero with an ε₂ under 2, or under 5 if that zero is sharp. The strongest peak of energy loss can lie far higher."], "values": {"unscreened_plasma_energy_of_free_electrons_eV": 3.95, "least_unscreened_plasma_energy_over_polarisations_eV": 3.42, "polarisation_of_plasmon_and_onset": "in the direction in which the crystal conducts best", "lowest_plasmon_eV": 1.48, "interband_onset_eV": null, "width_of_clear_window_above_plasmon_eV": 0.77, "reflectance_percent": {"450 nm": 27, "550 nm": 22, "633 nm": 15, "650 nm": 14}, "permittivity_at_633_nm": {"ε1": 5.1, "ε2": 0.56}, "interband_ε2": {"0.5 eV": 3.0, "0.75 eV": 2.8, "1 eV": 1.1, "1.25 eV": 0.42, "1.5 eV": 0.24, "2 eV": 0.37, "3 eV": 5.6, "5 eV": 6.0}, "colour_CIELAB": {"L*": 53, "a*": -7, "b*": -10, "C*": 12}, "sunlight_absorbed_by_an_opaque_piece_percent": 62, "daylight_through_a_10_nm_film_percent": 77, "width_of_hyperbolic_range_eV": 0.0, "absorption_of_a_small_sphere_in_water_um2_per_um3": {"400 to 700 nm": 5.5, "700 to 1350 nm": 21}, "mean_interband_ε2_from_800_to_2500_nm": 1.3}, "structure": {"cell": {"a": 14.072, "b": 3.238, "c": 6.508, "beta": 102.97}, "sites": [["Ca", "2a", 0, 0, 0], ["Sc", "2c", 0, 0, 0.5], ["Sc", "4i", 0.3344, 0, 0.1662], ["Zr", "4i", 0.3359, 0, 0.6682], ["N", "4i", 0.1678, 0, 0.5824], ["N", "4i", 0.1732, 0, 0.0918], ["N", "4i", 0.4957, 0, 0.7298]], "relaxed_in": "r²SCAN", "starting_structure": "a calculated one from the Alexandria database"}, "ground_state": {"method": "r²SCAN", "program": "dft", "energy_above_hull_meV_per_atom": 52, "magnetic_order": "none"}, "notes_on_the_results": {"notes": ["The free electrons' plasma energy is 3.95 eV (4.3 along b, 4.1 nearly perpendicular to the ab plane and 3.4 at 4° from a). The plasmon is given for light polarised in the direction in which the crystal conducts best. With the transitions between bands, the lowest plasmon lies at 1.48 eV, where that polarisation's ε₁ rises through zero and ε₂, with the free electrons' part, is 0.78.", "For light polarised in the direction in which the crystal conducts best, the ε₂ of the transitions between bands is already over 1 at 0.3 eV, the lowest energy that is looked at, so no onset is given. But it falls under 1 higher up. Counting only energies below 5 eV, it stays there longest from 0.33 eV, and that stretch ends at 2.25 eV. It stays under 1 from the plasmon up to 2.25 eV, which is a clear window of 0.77 eV.", "At 633 nm, depending on the polarisation, the reflectance runs from 13 to 19%, a contrast of 6 points.", "Between 0.5 and 5 eV, a small sphere of it in water absorbs with its most prominent peak at 1.25 eV, where its cross-section for each volume is 89 μm² per μm³ and ε is −3.5 + 1.2i for the polarisation that absorbs most. The sphere's plasmon needs ε₁ near −3.5 and a small ε₂.", "From 1.36 eV to 1.48 eV, ε₁ is negative for one polarisation and positive for another, and that is the widest of several such stretches. But to count as hyperbolic it has to be larger in size than ε₂ in both, and no such range is 0.05 eV wide. Within that stretch it comes nearest at 1.41 eV, where ε is −1.0 + 0.90i nearly perpendicular to the ab plane and 0.84 + 0.70i at 3° from a."]}, "run_times": {"this_property": ["r²SCAN single point with independent-particle optics (12 atoms, 450 k-points, 225-point k-mesh for the optics, 127 bands, k·p interpolation between the k-points): 35 s on 16 vCPUs (AMD EPYC)."]}}